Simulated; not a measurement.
{"formula": "CaLaF5", "space_group": "C2/c", "property": "large polarons", "method": {"name": "r²SCAN, by Fröhlich's model and Feynman's solution of it, from the band masses, the Born charges and the vibrations at Γ", "program": "dft", "known_error": "In our tests on six simple semiconductors and halides, the electrons' coupling lay within 20% of the value that follows from measurements in five (listed by Devreese, arXiv:cond-mat/0004497) and was half of it in CuCl (whose measured phonon we took from memory), and holes, edges of d or f bands and compounds of Pb, Bi or Po weren't tested."}, "notes": ["Masses are in electron masses, at the polar phonons' energy from each band edge, and α is the Fröhlich coupling. The model leaves out short-range forces, which can trap a carrier whatever its α.", "Here k is in the reciprocal vectors of the cell that is given.", "The remaining notes are on the crystal's structure and ground state.", "The gap of a halide in r²SCAN is typically 25 to 35% too narrow, by our tests."], "caution": "Some of these results are doubtful; see the notes after them.", "structure": {"cell": {"a": 4.362, "b": 15.895, "c": 5.716, "beta": 93.58}, "sites": [["Ca", "4e", 0, 0.1854, 0.25], ["La", "4e", 0, 0.4209, 0.25], ["F", "4e", 0, 0.8647, 0.25], ["F", "8f", -0.0005, 0.3005, -0.0089], ["F", "8f", 0.2482, 0.4507, 0.624]], "relaxed_in": "r²SCAN", "starting_structure": "a guess, made by putting other elements into a structure that a learned potential had relaxed, and scaling its cell"}, "values": {"electron_frohlich_coupling": null, "electron_polaron_binding_meV": null, "electron_polaron_mass_m_e": null, "hole_frohlich_coupling": null, "hole_polaron_binding_meV": null, "hole_polaron_mass_m_e": null, "mean_longitudinal_polar_phonon_meV": null}, "ground_state": {"method": "r²SCAN", "program": "dft", "energy_above_hull_meV_per_atom": 142, "magnetic_order": "none"}, "notes_on_the_results": {"notes": ["A vibration at Γ is imaginary, at 94i cm⁻¹, so the crystal would distort. That vibration's kinetic energy is 68% F and 32% Ca.", "ε∞ is 2.46. What follows is for the undistorted crystal, and leaves out any vibration that stays imaginary with the long wave's own field. By the others, 1/ε∞ − 1/ε₀, as a mean over directions, is 0.360. The longitudinal polar modes that screen most lie between 17 and 60 meV. One mean stands for them only roughly. Of all this, only ε∞ counts as a value.", "Electrons, at the zone-boundary point k = (0.5, 0.5, 0): their bands are flat in some direction, so they have no mass, and the model doesn't apply.", "Holes, at Γ: the conductivity mass is 3.1, and α uses ⟨√m⟩² = 4.3, over 2 bands. Summed over the polar modes, α is 13.56, and with a mean phonon of 44 meV the length √(ħ/2mω) is 4.5 Å. The polaron is bound by 976 meV, and its mass is 7500. With the band's anisotropy, the coupling is taken to add to the polaron's mass as α = 19.33 would in a round band. The bands' mixing, which is left out, would make the polaron heavier. By direction and band, the masses run from about 1.2 to 16 or more, so one mass stands for them only roughly. The polaron's binding and mass are unsure, since so strongly coupled a carrier may well trap itself and hop, which a large polaron's model doesn't describe. None of these numbers for the holes counts as a value, since the crystal would distort, and since in r²SCAN another valley at the zone-boundary point k = (0, 1, 0), or a flat stretch of the band, lies within 0.05 eV of their edge, and the model leaves that out."]}, "run_times": {"this_property": ["r²SCAN DFPT Γ-point phonons, permittivity and Born charges with their ground state (14 atoms, 48 k-points, further k-points of its own for the field's response): 32 s on 16 vCPUs (Intel Xeon).", "r²SCAN single point with band energies, 2 runs (14 atoms, 48 k-points): 12 s (bands at 105 k-points) and 14 s (bands at 189 k-points) on 16 vCPUs (Intel Xeon).", "r²SCAN single point with band energies, 5 runs (14 atoms, 48 k-points): from 12 s (bands at 5 k-points) to 16 s (bands at 20 k-points) on 4 vCPUs (Intel Xeon), summing to 68 s.", "Together these used 20 vCPU-minutes."]}}